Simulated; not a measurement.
{"formula": "CaGeN2", "space_group": "I-42d", "property": "Seebeck coefficient against doping and temperature", "of": {"carriers": "holes"}, "method": {"name": "Boltzmann equation at a constant relaxation time, on HSE06's bands with spin–orbit coupling, as our own script fitted them to its levels and r²SCAN's", "program": "The DFT code and BoltzTraP2 26.3.1"}, "notes": ["BoltzTraP2 interpolated the bands from 88 k-points that symmetry leaves distinct, and misses further points near the edges by about 1 meV.", "Each mass is that of one parabolic band with as many holes and the same conductivity or Seebeck coefficient.", "The values without an axis are for grains of all orientations side by side.", "While one sign of carrier conducts, the coefficient depends on how the relaxation time changes with energy, and not on its length. The second set of values has scattering in proportion to the density of states, which in doped crystals missed measurements by more, nearly always falling short, and sometimes had the wrong sign.", "Doping only moves the Fermi level in the static crystal's bands, which is crude at 10²¹ per cm³. Phonon drag and polarons are left out, and whether the crystal can be so doped or so heated isn't calculated.", "The remaining notes are on the crystal's structure and ground state.", "A real form can lie above another if it is made at high pressure or temperature. DFT can also misrank two forms, as r²SCAN puts rutile above anatase, and hcp Co above bcc.", "The gap in r²SCAN is typically 20 to 30% too narrow, by our tests."], "caution": "Some of these results are doubtful; see the notes after them.", "structure": {"cell": {"a": 5.419, "c": 7.157}, "sites": [["Ca", "4a", 0, 0, 0], ["Ge", "4b", 0, 0, 0.5], ["N", "8d", 0.3295, 0.25, 0.125]], "relaxed_in": "r²SCAN", "starting_structure": "a calculated one from the Materials Project"}, "values": {"net_doping_per_cm3": [1e+18, 1e+19, 1e+20, 1e+21], "seebeck_coefficient_microvolt_per_K": {"300 K": [495, 300, 126, 44], "600 K": [596, 398, 212, 97], "900 K": [674, 476, 286, 145]}, "seebeck_coefficient_with_scattering_by_density_of_states_microvolt_per_K": {"300 K": [438, 245, 80, -5], "600 K": [527, 330, 143, 8], "900 K": [585, 387, 194, 36]}, "seebeck_coefficient_by_axis_microvolt_per_K": {"a": {"300 K": [506, 310, 137, 55], "600 K": [616, 419, 233, 116], "900 K": [702, 504, 314, 168]}, "c": {"300 K": [490, 294, 119, 34], "600 K": [583, 386, 198, 77], "900 K": [652, 455, 264, 120]}}, "conductivity_over_relaxation_time_1e18_per_ohm_m_s": {"300 K": [0.032, 0.31, 2.9, 18], "600 K": [0.026, 0.26, 2.5, 17], "900 K": [0.021, 0.21, 2.0, 16]}, "conductivity_over_relaxation_time_by_axis_1e18_per_ohm_m_s": {"a": {"300 K": [0.016, 0.16, 1.6, 13], "600 K": [0.015, 0.15, 1.5, 13], "900 K": [0.014, 0.14, 1.4, 12]}, "c": {"300 K": [0.062, 0.62, 5.5, 28], "600 K": [0.049, 0.48, 4.4, 26], "900 K": [0.037, 0.36, 3.4, 23]}}, "fermi_level_below_the_valence_band_top_eV": {"300 K": [-0.09, -0.02, 0.06, 0.26], "600 K": [-0.23, -0.11, 0.02, 0.24], "900 K": [-0.41, -0.23, -0.04, 0.2]}, "conductivity_mass_in_electron_masses": {"300 K": [0.89, 0.9, 0.98, 1.6], "600 K": [1.1, 1.1, 1.1, 1.6], "900 K": [1.3, 1.3, 1.4, 1.8]}, "seebeck_mass_in_electron_masses": {"300 K": [1.0, 1.0, 1.0, 1.5], "600 K": [1.1, 1.1, 1.1, 1.7], "900 K": [1.3, 1.4, 1.4, 1.9]}, "highest_power_factor_over_relaxation_time_1e10_W_per_m_K2_s": {"300 K": 4.6, "600 K": 16, "900 K": 33}, "doping_at_that_power_factor_per_cm3": {"300 K": 7e+19, "600 K": 1e+21, "900 K": 1e+21}, "seebeck_coefficient_at_that_power_factor_microvolt_per_K": {"300 K": 146, "600 K": 97, "900 K": 145}, "with_a_coefficient_of_at_least_100_microvolt_per_K": {"highest_power_factor_over_relaxation_time_1e10_W_per_m_K2_s": {"600 K": 15}, "doping_at_that_power_factor_per_cm3": {"600 K": 9e+20}, "seebeck_coefficient_at_that_power_factor_microvolt_per_K": {"600 K": 100}}, "gap_of_these_bands_eV": 4.03}, "ground_state": {"method": "r²SCAN", "program": "dft", "energy_above_hull_meV_per_atom": 7, "magnetic_order": "none"}, "notes_on_the_results": {"notes": ["The bands are r²SCAN's, corrected by a fit to HSE06's own levels at 44 k-points. Near the edges the fit misses a point that is left out of it by about 1 meV, on average.", "The bands have a gap of 4.03 eV, against a gap of 3.35 eV in r²SCAN with spin–orbit coupling.", "Within 0.3 eV of their top, the valence bands have maxima at Γ (one valley).", "The highest power factor is sought among the dopings of 10¹⁷ to 10²¹ per cm³ that give the coefficient the carriers' own sign, and leave the Fermi level within 0.5 eV of the gap. At 600 and 900 K it is still rising at one of those limits. At 600 K its coefficient is under 100 μV/K in size, so the carriers' own conduction of heat would leave a poor thermoelectric.", "The remaining notes are on the crystal's structure and ground state.", "The crystal lies 7 meV per atom above another structure of this formula, one from our own calculations in space group Pca2_1."], "on_the_method": {"known_error": "In our only tests with gaps over 1 eV in r²SCAN, on three oxides and TiCoSb, whose gaps reach 2.2 eV, it fell short of all 14 measured coefficients, typically by a third."}}, "run_times": {"this_property": ["r²SCAN+SOC single point with band energies, 2 runs (8 atoms, 5×5×5 k-mesh): 10 s (bands at 40 k-points) and 11 s (bands at 49 k-points) on 16 vCPUs (AMD EPYC).", "r²SCAN+SOC single point with band energies, 3 runs (8 atoms, 5×5×5 k-mesh): from 13 s (bands at 3 k-points) to 16 s (bands at 12 k-points) on 4 vCPUs (AMD EPYC), summing to 45 s.", "Gaussian-process model of a hybrid's correction to the bands, 3 runs: 1 to 2 s each on 4 vCPUs (Intel Xeon), summing to 5 s.", "HSE06+SOC single point with band energies, 2 runs (8 atoms, 75 k-points, light settings): 67 s (bands at 14 k-points) and 94 s (bands at 18 k-points) on 16 vCPUs (AMD EPYC).", "BoltzTraP2, band interpolation and Boltzmann transport (8 atoms, 10 bands, 88 irreducible k-points): 10 s on 4 vCPUs (Intel Xeon).", "BoltzTraP2, band interpolation and search for valleys (8 atoms, 10 bands, 88 irreducible k-points): 4 s on 4 vCPUs (Intel Xeon).", "Together these used 53 vCPU-minutes."]}}